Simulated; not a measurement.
{"formula": "Sr2MgWO6", "space_group": "P2_1/c", "property": "Bader charges", "method": {"name": "r²SCAN, with Bader's analysis of the density", "program": "our DFT code", "known_error": "In our tests on over 100 crystals, our DFT code's and VASP's mean charges of an element differed by 0.01 e in the median, and by about 0.3 e at most, in perchlorates, where our DFT code's match a calculation with all the electrons."}, "notes": ["A Bader charge is not an oxidation state: in a salt it's usually smaller, and in an alloy it also counts how the atoms share the space.", "Our own script averages the atoms' charges, and gives any maximum of the density on a bond between two like atoms of a non-metal or metalloid to those atoms.", "The values leave out spin–orbit coupling.", "The remaining notes are on the crystal's structure and ground state.", "In a wide-gap oxide of Ti, V, Nb, Ta, Mo or W, the gap in r²SCAN is typically 0 to 15% below the measured edge of absorption, by our tests."], "structure": {"cell": {"a": 5.612, "b": 5.587, "c": 9.68, "beta": 125.38}, "sites": [["Sr", "4e", 0.2519, 0.0081, 0.7498], ["Mg", "2a", 0, 0, 0], ["W", "2d", 0.5, 0, 0.5], ["O", "4e", 0.2122, 0.003, 0.2593], ["O", "4e", 0.2718, 0.7292, 0.0242], ["O", "4e", 0.2966, 0.246, 0.0244]], "relaxed_in": "r²SCAN", "starting_structure": "a calculated one from the Alexandria database"}, "values": {"mean_charges_e": {"Sr": 1.64, "Mg": 1.76, "W": 3.13, "O": -1.36}, "mean_basin_volumes_Å3": {"Sr": 15.8, "Mg": 4.5, "W": 8.3, "O": 13.2}}, "ground_state": {"method": "r²SCAN", "program": "our DFT code", "energy_above_hull_meV_per_atom": 0, "magnetic_order": "none"}, "run_times": {"this_property": ["Our DFT code, r²SCAN single point with Bader charges (20 atoms, 150 k-points): 12 s on 16 vCPUs (AMD EPYC)."]}}